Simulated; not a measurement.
{"material": "amorphous Hf₀.₇Nd₀.₃O₁.₈₅ on 4H-SiC", "family": "amorphous insulators on GaN and silicon carbide", "design": {"channel": "4H-SiC", "host": "Hf", "guest": "Nd", "share": 0.3, "nitrogen": 0}, "what": "one cell of amorphous Hf₀.₇Nd₀.₃O₁.₈₅", "formula": "Hf24Nd10O63", "method": "Quenched from the melt with the learned potential PET-MAD, which also gave the vibrations, and relaxed with its cell in r²SCAN (our DFT code). The gap with vibrations is from one snapshot, so its difference from the gap at rest is noisy. A gap is at Γ. It passes over one filled level for every 20 anions, and up to as many empty ones that are spread over fewer than ten atoms. The optical permittivity is from r²SCAN in VASP.", "check_against_measurements": {"summary": "Barriers for holes were compared with 18 photoemission values from three groups, mostly of simple oxides on GaN. A change of insulator within one group's values was 0.63 eV off, against 1.03 eV for predicting no change, but among the metal oxides alone it was hardly better than predicting no change. Barriers for electrons failed the same check (1.6 eV off, no better than no change), and oxynitrides, the interface's own dipole and the other properties are unchecked.", "properties": {"barrier for holes": {"bar": "missed, with an error in a change of 0.63 eV, where 0.5 was allowed and predicting no change gives 1.03", "least_change_taken_as_resolved": "0.65 eV"}}, "failed": {"barrier for electrons": "an error in a change of 1.63 eV, against a bar of 0.50 and 1.60 for predicting no change"}}, "known_limit": "Against 12 measured cases on GaN and SiC, ten of this method's conduction edges were within about 0.8 eV, as often high as low. MgO's was about 3 eV too low, and that of an oxide of Al and Ti 1.5 eV too high. So a change in the barrier for electrons between insulators was no better than predicting none. Where our DFT code holds a lanthanide's 4f shell in the core, it uses pslibrary's PAW files with an added f projector. That projector was set by agreement with VASP, so a repeat in VASP isn't wholly independent.", "caveats": ["The learned potential treated Nd as La. DFT has Nd with its 4f shell in the core, so the edges leave out any 4f levels.", "By our own rule, a cell is partly crystallised if its cations' strongest Bragg peak is over half a perfect crystal's. Glassy ones have 0.15 to 0.4 of it, and some lie between.", "The hybrid's gaps of these glasses can miss those of real films by about 2 eV either way. Silica's is 9.9 eV against a measured 8.9 (Afanas'ev and Stesmans, 2000), and MgO's barriers on GaN are 2.3 eV for holes and 0.1 for electrons, against a measured 1.2 and 2.8 (Supardan and colleagues, 2019)."], "quench_ps": 13.8, "partly_crystallised": false, "density_g_cm3": 8.239, "optical_permittivity_zz": 4.021, "gap_ev": {"r2scan": 4.523, "hse06": 5.549, "dielectric_dependent_pbe0": 6.288, "dielectric_dependent_pbe0_with_vibrations": 5.802}, "cations": {"Hf": {"anions_around": 6.083, "median_bond_angstrom": 2.085}, "Nd": {"anions_around": 7.3, "median_bond_angstrom": 2.473}}, "largest_force_left_ev_angstrom": 0.089, "structure_from_learned_potential": {"lattice_angstrom": [[11.09, 0.0, 0.0], [0.0, 11.09, 0.0], [0.0, 0.0, 11.09]], "sites_fractional": [["O", 0.8455, 0.0576, 0.7077], ["Nd", 0.2236, 0.0353, 0.6094], ["O", 0.7538, 0.8614, 0.8848], ["O", 0.5768, 0.8383, 0.3625], ["Hf", 0.5405, 0.619, 0.2707], ["Nd", 0.8997, 0.5221, 0.2374], ["O", 0.6042, 0.1991, 0.7629], ["Hf", 0.0447, 0.8291, 0.4139], ["O", 0.8026, 0.9149, 0.189], ["O", 0.371, 0.6589, 0.2167], ["Hf", 0.3647, 0.1479, 0.9857], ["O", 0.932, 0.7328, 0.3092], ["O", 0.2777, 0.8667, 0.7673], ["O", 0.3159, 0.4273, 0.5378], ["O", 0.7212, 0.4682, 0.8626], ["Hf", 0.6239, 0.3239, 0.1451], ["Hf", 0.5081, 0.0966, 0.6538], ["Hf", 0.9992, 0.6254, 0.6954], ["O", 0.0059, 0.0177, 0.972], ["Hf", 0.3674, 0.2731, 0.4369], ["O", 0.095, 0.485, 0.616], ["O", 0.5292, 0.3826, 0.4498], ["O", 0.5683, 0.4185, 0.6904], ["Hf", 0.751, 0.7908, 0.3148], ["O", 0.3667, 0.2102, 0.613], ["O", 0.0629, 0.2306, 0.6091], ["O", 0.2375, 0.5276, 0.9405], ["O", 0.5016, 0.1567, 0.3993], ["O", 0.8707, 0.2036, 0.4498], ["Nd", 0.3125, 0.4254, 0.1189], ["O", 0.0774, 0.0128, 0.75], ["O", 0.3179, 0.766, 0.9932], ["Hf", 0.4746, 0.5198, 0.5735], ["O", 0.4992, 0.5129, 0.9562], ["O", 0.6421, 0.2543, 0.983], ["O", 0.2596, 0.3675, 0.3151], ["O", 0.4609, 0.2169, 0.136], ["O", 0.7527, 0.3767, 0.5359], ["O", 0.1246, 0.2341, 0.8604], ["Nd", 0.0783, 0.1993, 0.3439], ["Hf", 0.9408, 0.3698, 0.5512], ["Hf", 0.2433, 0.7814, 0.1672], ["Hf", 0.3993, 0.8262, 0.4144], ["O", 0.8244, 0.6566, 0.7564], ["O", 0.8096, 0.8744, 0.4755], ["O", 0.6243, 0.6284, 0.6138], ["Nd", 0.7122, 0.0627, 0.8973], ["O", 0.2633, 0.9928, 0.9798], ["Hf", 0.4189, 0.9078, 0.8728], ["Nd", 0.1895, 0.5423, 0.4222], ["O", 0.0118, 0.3721, 0.0754], ["O", 0.5683, 0.9569, 0.7548], ["O", 0.1443, 0.6115, 0.165], ["O", 0.3647, 0.5661, 0.717], ["O", 0.8908, 0.2221, 0.9281], ["O", 0.6931, 0.2162, 0.2662], ["O", 0.9039, 0.5995, 0.0338], ["Hf", 0.0557, 0.2009, 0.0314], ["Hf", 0.8516, 0.0437, 0.5311], ["O", 0.6704, 0.0942, 0.5403], ["O", 0.6318, 0.7275, 0.1581], ["O", 0.8846, 0.5463, 0.5706], ["Hf", 0.7392, 0.5023, 0.6767], ["O", 0.3842, 0.0803, 0.8015], ["O", 0.0262, 1.0, 0.475], ["O", 0.2205, 0.7657, 0.3954], ["O", 0.5053, 0.0148, 0.0071], ["Hf", 0.1355, 0.9005, 0.8805], ["Nd", 0.5338, 0.0306, 0.2277], ["O", 0.5172, 0.4573, 0.2021], ["O", 0.4435, 0.6445, 0.4402], ["O", 0.3654, 0.905, 0.2532], ["O", 0.5197, 0.7496, 0.8528], ["O", 0.0145, 0.5031, 0.8516], ["Nd", 0.6984, 0.8123, 0.6808], ["O", 0.0821, 0.8057, 0.045], ["Hf", 0.9807, 0.1748, 0.7649], ["O", 0.3868, 0.3087, 0.8995], ["Nd", 0.2301, 0.3805, 0.7426], ["O", 0.1069, 0.9027, 0.2494], ["O", 0.0535, 0.7397, 0.5677], ["O", 0.2256, 0.2213, 0.0884], ["O", 0.7178, 0.6107, 0.3357], ["Hf", 0.5598, 0.3553, 0.8575], ["Hf", 0.3863, 0.6274, 0.8839], ["Nd", 0.7056, 0.6818, 0.968], ["Hf", 0.9739, 0.937, 0.1328], ["O", 0.2472, 0.1357, 0.4191], ["Hf", 0.0785, 0.6219, 0.9851], ["O", 0.0779, 0.7289, 0.8313], ["O", 0.0145, 0.4099, 0.3848], ["O", 0.9876, 0.1133, 0.1802], ["O", 0.4119, 0.9448, 0.5453], ["Hf", 0.6644, 0.2497, 0.4411], ["O", 0.8875, 0.3443, 0.7321], ["Hf", 0.8813, 0.4089, 0.938], ["O", 0.7696, 0.4223, 0.104]]}, "structure_after_r2scan": {"lattice_angstrom": [[11.14, -0.397, 0.452], [-0.397, 10.953, -0.05], [0.452, -0.05, 11.157]], "sites_fractional": [["O", 0.8464, 0.0397, 0.7106], ["Nd", 0.2225, 0.0534, 0.5809], ["O", 0.7074, 0.8736, 0.9323], ["O", 0.5765, 0.8039, 0.3275], ["Hf", 0.5285, 0.595, 0.275], ["Nd", 0.894, 0.5105, 0.2415], ["O", 0.5773, 0.215, 0.7548], ["Hf", 0.0502, 0.8222, 0.4216], ["O", 0.8044, 0.8822, 0.2146], ["O", 0.3554, 0.6309, 0.229], ["Hf", 0.3671, 0.1344, 0.0619], ["O", 0.929, 0.7082, 0.3507], ["O", 0.2797, 0.8034, 0.8132], ["O", 0.308, 0.4335, 0.5316], ["O", 0.7134, 0.4664, 0.8448], ["Hf", 0.6234, 0.3238, 0.1506], ["Hf", 0.502, 0.1095, 0.6254], ["Hf", 0.995, 0.6362, 0.7076], ["O", 0.0163, 0.9964, 0.9843], ["Hf", 0.379, 0.2979, 0.4292], ["O", 0.088, 0.4874, 0.6491], ["O", 0.5123, 0.4548, 0.4088], ["O", 0.5458, 0.4411, 0.6894], ["Hf", 0.7573, 0.7724, 0.3517], ["O", 0.353, 0.2263, 0.609], ["O", 0.0781, 0.2327, 0.6176], ["O", 0.2148, 0.5396, 0.9329], ["O", 0.5332, 0.2148, 0.4598], ["O", 0.895, 0.2069, 0.4596], ["Nd", 0.3065, 0.4415, 0.0992], ["O", 0.0871, 0.0064, 0.7431], ["O", 0.3789, 0.7748, 0.0209], ["Hf", 0.4669, 0.5478, 0.5697], ["O", 0.4581, 0.51, 0.9284], ["O", 0.6632, 0.2753, 0.9761], ["O", 0.2707, 0.3786, 0.3042], ["O", 0.4906, 0.1906, 0.18], ["O", 0.7561, 0.371, 0.5573], ["O", 0.1189, 0.2373, 0.8719], ["Nd", 0.0964, 0.2134, 0.3289], ["Hf", 0.9528, 0.3704, 0.571], ["Hf", 0.2535, 0.772, 0.1687], ["Hf", 0.4047, 0.8407, 0.3933], ["O", 0.812, 0.6737, 0.7552], ["O", 0.8059, 0.8637, 0.5024], ["O", 0.635, 0.6475, 0.5845], ["Nd", 0.6937, 0.0865, 0.8732], ["O", 0.2765, 0.0034, 0.9656], ["Hf", 0.4228, 0.9238, 0.85], ["Nd", 0.2062, 0.5481, 0.4051], ["O", 0.9767, 0.3549, 0.0769], ["O", 0.5735, 0.9825, 0.734], ["O", 0.1319, 0.5967, 0.1671], ["O", 0.345, 0.5722, 0.7088], ["O", 0.884, 0.1809, 0.9372], ["O", 0.7416, 0.3099, 0.2749], ["O", 0.9151, 0.6896, 0.0938], ["Hf", 0.0393, 0.1868, 0.0431], ["Hf", 0.8617, 0.0384, 0.5352], ["O", 0.6887, 0.081, 0.5238], ["O", 0.6024, 0.6767, 0.1168], ["O", 0.8927, 0.5438, 0.5857], ["Hf", 0.7236, 0.5221, 0.6665], ["O", 0.356, 0.0338, 0.7346], ["O", 0.0341, 0.999, 0.4692], ["O", 0.2239, 0.7732, 0.3845], ["O", 0.5065, 0.028, 0.9831], ["Hf", 0.1441, 0.9062, 0.8744], ["Nd", 0.5716, 0.872, 0.1123], ["O", 0.5066, 0.4465, 0.1675], ["O", 0.4159, 0.6672, 0.4523], ["O", 0.3803, 0.9032, 0.2284], ["O", 0.5126, 0.7607, 0.8054], ["O", 0.952, 0.5272, 0.8884], ["Nd", 0.6925, 0.8232, 0.7045], ["O", 0.1325, 0.8029, 0.0394], ["Hf", 0.9925, 0.1586, 0.7726], ["O", 0.4016, 0.2763, 0.9588], ["Nd", 0.2311, 0.3793, 0.7293], ["O", 0.105, 0.8822, 0.2469], ["O", 0.0656, 0.7507, 0.5823], ["O", 0.2041, 0.2185, 0.1193], ["O", 0.7118, 0.5991, 0.3116], ["Hf", 0.5484, 0.3644, 0.8576], ["Hf", 0.372, 0.6489, 0.8685], ["Nd", 0.7557, 0.6559, 0.9723], ["Hf", 0.9775, 0.9005, 0.1371], ["O", 0.2621, 0.1533, 0.3989], ["Hf", 0.066, 0.629, 0.9959], ["O", 0.0403, 0.7452, 0.8493], ["O", 0.0242, 0.4158, 0.3965], ["O", 0.9856, 0.0881, 0.1945], ["O", 0.4134, 0.9698, 0.5107], ["Hf", 0.7104, 0.2481, 0.4412], ["O", 0.8918, 0.3142, 0.7496], ["Hf", 0.8517, 0.3707, 0.9373], ["O", 0.7651, 0.4613, 0.0809]]}, "run_times": ["r²SCAN and HSE06 on the channel's crystal in our DFT code (8 atoms): 8 s on 16 vCPUs (Intel Xeon).", "melt, quench and vibrations of the glass with PET-MAD, 6 runs (97 atoms): 1,496 to 2,676 s each on 4 vCPUs (AMD EPYC).", "r²SCAN relaxation of the glass in our DFT code, 6 runs (97 atoms): 206 to 702 s each on 16 vCPUs (AMD EPYC, Intel Xeon).", "levels of the glass in our DFT code, once with HSE06 and twice with dielectric-dependent PBE0, 6 runs (97 atoms): 371 to 950 s each on 16 vCPUs (AMD EPYC, Intel Xeon).", "melt and quench of the insulator on the channel with PET-MAD, 10 runs (274 atoms): 667 to 1,677 s each on 16 vCPUs (AMD EPYC, Intel Xeon).", "r²SCAN relaxation of the stack in our DFT code, 10 runs (370 atoms): 301 to 1,087 s each on 16 vCPUs (AMD EPYC, Intel Xeon)."]}